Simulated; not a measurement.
{"title": "On bare MgO(100), MoF₆ hands one F to one Mg atom, while the rest of it bonds to an O atom", "sort": "barrier of a ligand's transfer to an oxide", "process": "A model of a step in thermal atomic layer etching. Materials and reagents are varied systematically, so this pair needn't be a known or workable etch.", "equation": "O* + MoF₆ → O–MoF₅* + F*", "notation": "A star marks what is bound to the surface. Each gas is the one written molecule, though some would condense or form dimers, as those of Al and Ga do strongly.", "surface": "bare MgO(100). The reacting atom is one of the top Mg atoms, chosen for its low coordination. It starts with 5 O as neighbours. Only paths that hand the ligand to that atom were searched.", "series": [{"series": "On oxides, MoF₆ hands one F to a metal atom, while the rest of it bonds to an O atom", "what_changes": "the surface", "here": "bare MgO(100)"}, {"series": "On the (100) face of a rock-salt oxide, MoF₆ hands one F to a metal atom, while the rest of it bonds to an O atom", "what_changes": "the compound", "here": "MgO"}, {"series": "On bare MgO(100), a reagent hands one F to one Mg atom, while the rest of it bonds to an O atom", "what_changes": "the reagent", "here": "MoF₆"}], "method": {"slab": "The slab was cut from the bulk crystal, with 3 planes, of which the lowest is held. Its back is bare and relaxed. For this record DFT relaxed all but the 32 held atoms of the slab's 96 (Mg₄₈O₄₈), in a periodic cell of 11.87 by 11.87 Å at 90° (1.41 nm²) that is 20 Å high.", "dft": "Plane-wave PAW DFT, with a cutoff of 570 eV (around which the plane waves fade out), the Γ point alone, Gaussian smearing of 0.02 eV and a dipole correction. Each gas is one molecule in a box, at the same cutoff. Structures were converged on r²SCAN+rVV10's own forces, to 0.03 eV/Å unless a doubt says otherwise, by our optimiser, in which a learned potential only chooses the next point. Each energy is then a single point with a search for lower electronic states, magnetic ones included. The values in HSE06-D3(BJ), rev-vdW-DF2 and RPBE are such single points on r²SCAN+rVV10's structures, and not those methods' own minima or saddles. RPBE has no dispersion term, so can put a state that dispersion binds, as it does a large adsorbed molecule, far too high.", "search": "Paths were searched with the potential PET-MAD (PET-MAD-S 1.6, learned from r²SCAN without spin), with D3(BJ) added. From 48 choices of reacting atoms it relaxed 205 poses with the bonds half made, tried to climb from 23 of them to saddles, and drove the bonds from 20 other starts, and found 28 paths, repeats included. The choices were of these sorts: Mo goes to a bridging O of the same Mg atom; Mo goes to a bridging O that isn't bonded to that Mg atom. 4 of the lowest paths were then tried in DFT. The record gives one that runs downhill from the gas if there is one, and otherwise the lowest, preferring those without side reactions. Each saddle has a negative curvature in DFT, and was followed down on both sides. A lower path, or another reaction altogether, may exist. Any barrier between the gas and the path's start wasn't searched for in DFT.", "zero_point_terms": "They are harmonic, from the vibrations of 19 atoms at and around the reacting bonds, with all the others held.", "warnings": "The optimiser's points go through the program's interface for dynamics, which can warn of a trajectory's energy whenever the search jumps to an unrelated structure. A real change of electronic state at a given structure shows against its single point, and is then listed as a doubt."}, "known_errors": ["This sort of step hasn't been checked against measurements on surfaces.", "A search with twice the effort and another seed led DFT to a highest saddle or a product over 0.1 eV lower in 8 of 28 repeated cases (by up to 1.19 eV), and to another sort of outcome in 3. On bare oxides alone, it found a lower one in 4 of 7. A finer k-mesh changed 14 cases' energies by 0.003 eV on average (0.4% of their mean size), and by at most 0.01.", "Molecules and crystals passed our check of the changes between like cases, against measured or tabulated enthalpies, which include the vibrations that these energies lack. r²SCAN+rVV10's mean errors, with their shares of the enthalpies' mean size, were 0.17 eV (5%) for 19 sublimations of halides, 0.10 eV (9%) for 13 gaseous dimers and adducts, 0.31 eV (33%) for 9 gas reactions that each exchange two to four F for Cl (half of it from InF₃ alone) and 0.33 eV (35%) for 4 reactions that form gaseous acetylacetonates. In the first two groups its values mostly lie above the enthalpies. On r²SCAN+rVV10's structures the four shares were 4, 8, 50 and 52% in HSE06-D3(BJ); 11, 10, 39 and 46% in rev-vdW-DF2; 43, 42, 41 and 53% in RPBE; 4, 5, 35 and 24% in ωB97M-V.", "Energies are electronic ones, extrapolated to no smearing, with no zero-point, thermal or entropy terms and no spin–orbit coupling. They hold for this slab and coverage, and the slab's size wasn't varied for this case.", "Products in which the halogen has also taken the site of one of the surface's O weren't sought, so the series leave out the few that turned up. "], "doubts": ["Some of these results are doubtful; see the notes after them."], "reacting_bonds": {"site_and_mechanism": "Mo goes to a bridging O that isn't bonded to that Mg atom", "bonds_to_form": ["F99–Mg74", "Mo97–O82"], "bonds_to_break": ["Mo97–F99"]}, "outcome": "One saddle was found on the path.", "values": [{"quantity": "barrier", "definition": "The energy of the saddle less that of the path's start.", "eV": {"r²SCAN+rVV10": 1.62, "HSE06-D3(BJ)": 1.63, "rev-vdW-DF2": 1.39, "RPBE": 1.14}, "agreement": "The slab's 3 methods with dispersion span 0.24 eV, or 15% of r²SCAN+rVV10's value.", "zero_point_term_to_add_eV": {"r²SCAN+rVV10": -0.06}}, {"quantity": "saddle's energy from the gas", "definition": "The energy of the saddle less that of the reactants apart. It's negative where the saddle lies below the gas's level.", "eV": {"r²SCAN+rVV10": -0.77, "HSE06-D3(BJ)": -0.72, "rev-vdW-DF2": -0.48, "RPBE": 0.42}, "agreement": "The slab's 3 methods with dispersion agree on the sign, and span 0.29 eV, or 38% of r²SCAN+rVV10's value. RPBE, without dispersion, has the opposite sign to r²SCAN+rVV10.", "zero_point_term_to_add_eV": {"r²SCAN+rVV10": 0.0}}, {"quantity": "reverse barrier", "definition": "The energy of the saddle less that of the path's end.", "eV": {"r²SCAN+rVV10": 0.3, "HSE06-D3(BJ)": 0.15, "rev-vdW-DF2": 0.25, "RPBE": 0.22}, "agreement": "The slab's 3 methods with dispersion span 0.15 eV, or 50% of r²SCAN+rVV10's value.", "zero_point_term_to_add_eV": {"r²SCAN+rVV10": 0.0}}, {"quantity": "adsorption energy", "definition": "The energy of the path's start less that of the reactants apart. It's negative where the gas binds. That state is a chemically bound adduct, with Mo97–O82 formed. Only places near the reacting sites were searched.", "eV": {"r²SCAN+rVV10": -2.39, "HSE06-D3(BJ)": -2.36, "rev-vdW-DF2": -1.87, "RPBE": -0.73}, "agreement": "The slab's 3 methods with dispersion agree on the sign, and span 0.52 eV, or 22% of r²SCAN+rVV10's value. RPBE, without dispersion, has the same sign as r²SCAN+rVV10.", "zero_point_term_to_add_eV": {"r²SCAN+rVV10": 0.06}}, {"quantity": "reaction energy", "definition": "The energy of the path's end less that of the reactants apart. It's negative where the step releases energy. The product is the minimum in which this path ends, and may not be the lowest.", "eV": {"r²SCAN+rVV10": -1.06, "HSE06-D3(BJ)": -0.87, "rev-vdW-DF2": -0.73, "RPBE": 0.2}, "agreement": "The slab's 3 methods with dispersion agree on the sign, and span 0.33 eV, or 31% of r²SCAN+rVV10's value. RPBE, without dispersion, has the opposite sign to r²SCAN+rVV10.", "zero_point_term_to_add_eV": {"r²SCAN+rVV10": 0.0}}], "rate_constants": {"about": "log₁₀ of rates in s⁻¹ over one saddle at one site, by harmonic transition-state theory. Each takes its method's energies, and r²SCAN+rVV10's quantum vibrations of the atoms that the zero-point terms cover, with those under 50 cm⁻¹ raised to that. The spread is that of the methods with dispersion. It isn't the whole error, since tunnelling, other paths, anharmonic motion and the other atoms' entropy are left out. None is given where a barrier is too low for the theory, or from a molecule that the method binds by under 3kT. They haven't been checked against measurements, and aren't rates of growth or etching.", "tables": [{"of": "From the path's start over the saddle. The molecule can desorb instead, so this doesn't rank gases by how readily they react.", "rates": [{"celsius": 150, "log10_per_second": {"r²SCAN+rVV10": -4.9, "HSE06-D3(BJ)": -4.9, "rev-vdW-DF2": -2.0, "RPBE": 0.9}, "spread_in_decades": 2.9}, {"celsius": 250, "log10_per_second": {"r²SCAN+rVV10": -1.2, "HSE06-D3(BJ)": -1.2, "rev-vdW-DF2": 1.1, "RPBE": 3.4}, "spread_in_decades": 2.3}, {"celsius": 350, "log10_per_second": {"r²SCAN+rVV10": 1.3, "HSE06-D3(BJ)": 1.3, "rev-vdW-DF2": 3.3, "RPBE": 5.2}, "spread_in_decades": 2.0}]}, {"of": "Backwards from the path's end over the saddle.", "rates": [{"celsius": 150, "log10_per_second": {"r²SCAN+rVV10": 9.1, "HSE06-D3(BJ)": 10.8, "rev-vdW-DF2": 9.7, "RPBE": 10.1}, "spread_in_decades": 1.7}, {"celsius": 250, "log10_per_second": {"r²SCAN+rVV10": 9.8, "HSE06-D3(BJ)": 11.2, "rev-vdW-DF2": 10.3, "RPBE": 10.6}, "spread_in_decades": 1.4}, {"celsius": 350, "log10_per_second": {"r²SCAN+rVV10": 10.3, "HSE06-D3(BJ)": 11.4, "rev-vdW-DF2": 10.7, "RPBE": 10.9}, "spread_in_decades": 1.1}]}]}, "notes": ["A separate search over sites and conformers found no product of this equation alone that lies more than 0.05 eV below this path's.", "The bond Mo97–O82 is already made at the path's start, so the reagent is chemically bound there, and any barrier to that bond's forming is unknown."], "states": {"about": "All of these are r²SCAN+rVV10's, unless a key names another method. An atom's number is its place in the cell, and a bonded neighbour is any atom within about 1.3 times the sum of the covalent radii, which at a saddle can be a mere contact. Energies count from the surface before the step, with any arriving gas far away. An imaginary wavenumber is from DFT's curvature along a direction that the optimiser's model gave, so its size is a lower limit. Atoms' moments are Hirshfeld's. A slab's gap and edges are those of the whole thin slab at its k-points, surface states and underside included, so they aren't the material's own. Where a molecule has no bound empty level, its LUMO is a state of its box. The dipole is the whole cell's, and is positive where its positive end is on top. A bond is called parted once it's over a fifth longer than at first, so its atoms can still be bonded neighbours.", "in_order": [{"state": "the surface before the step", "is": "a minimum", "bonded_neighbours_Å": {"Mg74": "O58 2.08, O90 2.10, O89 2.10, O85 2.10, O86 2.10", "O82": "Mg71 2.10, Mg67 2.10, Mg70 2.10, Mg66 2.10, Mg34 2.12"}, "bader_charges_e": {"Mg74": 1.74, "O82": -1.74}, "gap_eV": {"r²SCAN+rVV10": 4.09, "HSE06-D3(BJ)": 4.89}, "band_edges_from_the_vacuum_eV": {"r²SCAN+rVV10": {"highest_filled": -5.45, "lowest_empty": -1.36}, "HSE06-D3(BJ)": {"highest_filled": -6.1, "lowest_empty": -1.22}}, "dipole_e_Å": 0.0}, {"state": "the arriving gas", "is": "a molecule of MoF₆", "lengths_Å": {"Mo97–F99": 1.83}, "bonded_neighbours_Å": {"Mo97": "F100 1.83, F103 1.83, F102 1.83, F98 1.83, F101 1.83, F99 1.83", "F99": "Mo97 1.83"}, "bader_charges_e": {"Mo97": 3.25, "F99": -0.54}, "homo_lumo_gap_eV": {"r²SCAN+rVV10": 4.87, "HSE06-D3(BJ)": 6.23}}, {"state": "the path's start", "is": "a minimum", "energy_eV": -2.39, "lengths_Å": {"F99–Mg74": 3.69, "Mo97–O82": 1.92, "Mo97–F99": 1.94}, "bonded_neighbours_Å": {"Mg74": "O89 2.08, O58 2.09, O90 2.09, O86 2.10, O85 2.11", "O82": "Mo97 1.92, Mg66 2.27, Mg70 2.27, Mg67 2.28, Mg71 2.29", "Mo97": "F103 1.85, F101 1.85, F99 1.94, F102 1.94, F100 1.94, F98 1.94, O82 1.92", "F99": "Mo97 1.94, Mg70 2.04"}, "bader_charges_e": {"Mg74": 1.75, "O82": -1.32, "Mo97": 3.12, "F99": -0.68, "sum over the atoms from the gas": -0.66}, "gap_eV": {"r²SCAN+rVV10": 0.74, "HSE06-D3(BJ)": 1.59}, "dipole_e_Å": -0.8, "other_bonds_since_the_reactants": "Mg66–F102, Mg67–F98, Mg70–F99 and Mg71–F100 formed, and Mg34–O82 parted"}, {"state": "the saddle", "is": "a saddle", "energy_eV": -0.77, "lengths_Å": {"F99–Mg74": 2.42, "Mo97–O82": 1.81, "Mo97–F99": 3.14}, "angles_deg": {"Mo97–F99–Mg74": 140, "F99–Mo97–O82": 71}, "imaginary_wavenumber_per_cm": 142, "bonded_neighbours_Å": {"Mg74": "O85 2.13, O89 2.14, O86 2.14, O90 2.15, O58 2.28, F99 2.42", "O82": "Mo97 1.81, Mg70 2.23, Mg71 2.36, Mg66 2.37, Mg67 2.55", "Mo97": "F101 1.80, F103 1.85, F100 1.88, F102 1.91, F98 1.93, O82 1.81", "F99": "Mg70 1.93, Mg74 2.42"}, "bader_charges_e": {"Mg74": 1.76, "O82": -1.21, "Mo97": 3.08, "F99": -0.87, "sum over the atoms from the gas": -0.86}, "gap_eV": {"r²SCAN+rVV10": 0.33, "HSE06-D3(BJ)": 1.03}, "dipole_e_Å": -0.81, "other_bonds_since_the_reactants": "Mg66–F102, Mg67–F98, Mg70–F99 and Mg71–F100 formed, and Mg34–O82 and Mg67–O82 parted"}, {"state": "the path's end", "is": "a minimum", "energy_eV": -1.06, "lengths_Å": {"F99–Mg74": 1.92, "Mo97–O82": 1.81, "Mo97–F99": 4.48}, "bonded_neighbours_Å": {"Mg74": "F99 1.92, O90 2.01, O89 2.03, O58 2.21, O86 2.31, O85 2.34", "O82": "Mo97 1.81, Mg67 2.24, Mg66 2.26, Mg71 2.34", "Mo97": "O82 1.81, F103 1.85, F98 1.92, F102 1.92, F100 1.93, F101 1.94", "F99": "Mg70 1.92, Mg74 1.92"}, "bader_charges_e": {"Mg74": 1.75, "O82": -1.21, "Mo97": 2.91, "F99": -0.91, "sum over the atoms from the gas": -1.38}, "moments_muB": {"cell": 0.0, "Mg74": 0.0}, "gap_eV": {"r²SCAN+rVV10": 0.01, "HSE06-D3(BJ)": 0.18}, "dipole_e_Å": -0.88, "other_bonds_since_the_reactants": "Mg66–F102, Mg67–F98, Mg70–F99, Mg70–F101 and Mg71–F100 formed, and Mg34–O82, O54–Mg70, Mg70–O81 and Mg70–O82 parted"}]}, "structures": {"about": "Positions in Å of the reacting groups and the atoms that hold them, with the vacuum along +z. The minima and saddles are r²SCAN+rVV10's. The slab is periodic in its plane, so two bonded atoms may be printed a cell apart.", "the path's start": "O58 5.91 2.96 8.11; Mg66 -0.12 2.87 10.30; Mg67 -0.12 6.02 10.31; Mg70 3.05 2.87 10.30; Mg71 3.05 6.02 10.30; Mg74 5.93 2.96 10.19; O82 1.46 4.43 10.75; O85 4.46 1.45 10.22; O86 4.45 4.44 10.19; O89 7.40 1.48 10.23; O90 7.40 4.44 10.22; Mo97 1.47 4.43 12.67; F98 0.04 5.70 12.31; F99 2.92 3.20 12.31; F100 2.89 5.70 12.31; F101 1.47 3.25 14.11; F102 0.02 3.20 12.31; F103 1.47 5.57 14.13", "the saddle": "O58 5.91 2.96 8.12; Mg66 -0.14 2.83 10.32; Mg67 -0.16 6.06 10.28; Mg70 3.16 2.81 10.43; Mg71 3.09 6.04 10.28; Mg74 5.85 2.95 10.39; O82 1.60 4.32 10.91; O85 4.47 1.36 10.10; O86 4.43 4.54 10.12; O89 7.39 1.48 10.26; O90 7.39 4.45 10.26; Mo97 1.40 4.45 12.71; F98 0.11 5.82 12.26; F99 4.12 3.01 12.08; F100 2.81 5.69 12.62; F101 2.12 3.03 13.54; F102 -0.09 3.28 12.49; F103 0.99 5.14 14.38", "the path's end": "O58 5.93 2.96 8.16; Mg66 -0.10 2.83 10.30; Mg67 -0.16 6.06 10.26; Mg70 3.75 2.90 11.18; Mg71 3.06 6.06 10.31; Mg74 6.12 2.97 10.35; O82 1.38 4.49 10.72; O85 4.44 1.37 10.21; O86 4.42 4.53 10.25; O89 7.45 1.46 10.21; O90 7.46 4.47 10.21; Mo97 1.27 4.55 12.52; F98 -0.05 5.93 12.35; F99 5.42 2.90 12.14; F100 2.71 5.83 12.43; F101 2.59 3.13 12.72; F102 -0.06 3.17 12.42; F103 1.15 4.72 14.36"}, "notes_on_the_results": {"doubts": ["A lower electronic state turned up at the path's end, and was relaxed there. The path itself was followed in a higher one.", "The highest saddle lies 0.7 eV above the top of the potential's best path. Either the potential is that far off here, or DFT has lost a lower route.", "The potential also found a path 0.6 eV lower, after whose saddle the named product didn't form or hold. So there may be an easier way, as to a neighbouring atom.", "In the path's end the slab's own bonds O54–Mg70, Mg70–O81 and Mg70–O82 have also parted, and its energy includes that rebuilding.", "In the path's end the gap has closed, or nearly, so electrons have probably moved in a way that this functional and cell describe poorly."]}, "run_times": ["search for a molecule's low forms with the learned potential OrbMol-v2 (7 atoms): 17 s on 8 vCPUs (Intel Xeon).", "search for the step's paths with the learned potential PET-MAD and D3(BJ) (103 atoms): 2,187 s on 16 vCPUs (Intel Xeon).", "r²SCAN+rVV10 relaxation, with the learned potential PET-MAD choosing the steps, 11 runs (96 to 103 atoms): 62 to 814 s each on 16 vCPUs (AMD EPYC, Intel Xeon).", "r²SCAN+rVV10 single point, with a search for lower electronic states, 14 runs (96 to 103 atoms): 88 to 494 s each on 16 vCPUs (AMD EPYC, AMD EPYC 9755, Intel Xeon, Intel Xeon 6975P-C).", "r²SCAN+rVV10 relaxation of a molecule in the DFT code, with the learned potential PET-MAD choosing the steps (7 atoms): 23 s on 8 vCPUs (AMD EPYC).", "r²SCAN+rVV10 single point of a molecule in the DFT code, with a search for lower electronic states (7 atoms): 30 s on 8 vCPUs (AMD EPYC).", "r²SCAN+rVV10 search for saddles and their ends in the DFT code, with the learned potential PET-MAD choosing the steps (103 atoms): 1,340 s on 16 vCPUs (Intel Xeon).", "search for the lowest product with the learned potential PET-MAD and D3(BJ) (103 atoms): 407 s on 16 vCPUs (AMD EPYC).", "rev-vdW-DF2 single point of a molecule in the DFT code, with a search for lower electronic states (7 atoms): 23 s on 8 vCPUs (Intel Xeon).", "RPBE single point of a molecule in the DFT code, with a search for lower electronic states (7 atoms): 14 s on 8 vCPUs (Intel Xeon).", "HSE06-D3(BJ) single point of a molecule in the DFT code, with a search for lower electronic states (7 atoms): 9 s on one H200.", "rev-vdW-DF2 single point, with a search for lower electronic states (96 atoms): 115 s on 16 vCPUs (Intel Xeon).", "RPBE single point, with a search for lower electronic states (96 atoms): 38 s on 16 vCPUs (Intel Xeon).", "HSE06-D3(BJ) single point, with a search for lower electronic states (96 atoms): 349 s on 16 vCPUs (Intel Xeon).", "rev-vdW-DF2 single points on 3 structures in the DFT code, with a search for lower electronic states (103 atoms): 453 s on 16 vCPUs (Intel Xeon).", "RPBE single points on 3 structures in the DFT code, with a search for lower electronic states (103 atoms): 353 s on 16 vCPUs (Intel Xeon).", "HSE06-D3(BJ) single points on 3 structures in the DFT code, with a search for lower electronic states (103 atoms): 69 s on one H100.", "r²SCAN+rVV10 force constants by finite differences in the DFT code, 4 runs (96 to 103 atoms): 409 to 6,216 s each on 16 vCPUs (AMD EPYC, Intel Xeon, Intel Xeon 6975P-C).", "r²SCAN+rVV10 force constants by finite differences in the DFT code (7 atoms): 143 s on 8 vCPUs (AMD EPYC)."]}